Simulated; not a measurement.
{"series": "The coherent twin boundary on (1 1 1) in diamond-cubic Ge, by free carriers", "what_changes": "the free carriers", "about": "These values are gathered from the members' own records, and the series may have further members that aren't given here. A pair of members is compared in the methods that have both. The methods disagree on it if two put it in opposite orders, each by more than any stated margin, and it's otherwise too close to tell if one is within that margin. Signs are counted likewise. A percentage is null where the mean size is within the margin. Agreement between methods doesn't show that they're right.", "quantities": [{"quantity": "the fault's energy, in mJ/m²", "methods_and_checks": [{"for": ["10×10²⁰ free electrons per cm³", "2×10²⁰ free electrons per cm³", "2×10²⁰ free holes per cm³", "10×10²⁰ free holes per cm³"], "about": "r²SCAN relaxed a member in the DFT code, with plane waves and PAW, and any other functional is a single point on that structure, scaled to its own volume but for HSE06 and TASK. The carriers have a uniform background of opposite charge in place of dopants, in the neutral crystal's lattice. The smearing weakens their binding, and a deep level can draw only on the carriers of this short cell. Against measured intrinsic, I2 and single Shockley faults in 20 semiconductors, the median error was 10% (6 mJ/m²) in r²SCAN, 11% in HSE06, 18% in PBEsol and 29% in LDA. r²SCAN missed by a factor of 1.7 to 4.6 in ZnO, where it was low, and in GaN, InN, BeO, ZnS and ZnSe, where it was high. Other stackings' energies weren't checked. The effect of strain or of carriers hasn't been checked against measurements."}, {"for": ["none"], "about": "r²SCAN relaxed a member in the DFT code, with plane waves and PAW, and any other functional is a single point on that structure, scaled to its own volume but for HSE06 and TASK. Against measured intrinsic, I2 and single Shockley faults in 20 semiconductors, the median error was 10% (6 mJ/m²) in r²SCAN, 11% in HSE06, 18% in PBEsol and 29% in LDA. r²SCAN missed by a factor of 1.7 to 4.6 in ZnO, where it was low, and in GaN, InN, BeO, ZnS and ZnSe, where it was high. Other stackings' energies weren't checked."}], "members": [{"member": "10×10²⁰ free electrons per cm³", "note": "In HSE06 the DFT code warned of excitonic_instability. That is a numerical caution on a cell with little or no gap, and not a finding.", "r2SCAN": 22.7, "HSE06": 18.4, "PBEsol": 18.9, "LDA": 17.5}, {"member": "2×10²⁰ free electrons per cm³", "note": "In HSE06 the DFT code warned of excitonic_instability. That is a numerical caution on a cell with little or no gap, and not a finding.", "r2SCAN": 35.9, "HSE06": 31.1, "PBEsol": 32.1, "LDA": 31.9}, {"member": "none", "r2SCAN": 35.4, "HSE06": 31.5, "PBEsol": 31.3, "LDA": 31.7}, {"member": "2×10²⁰ free holes per cm³", "note": "In HSE06 the DFT code warned of excitonic_instability. That is a numerical caution on a cell with little or no gap, and not a finding.", "r2SCAN": 34.9, "HSE06": 30.1, "PBEsol": 31.0, "LDA": 31.4}, {"member": "10×10²⁰ free holes per cm³", "note": "In HSE06 the DFT code warned of excitonic_instability. That is a numerical caution on a cell with little or no gap, and not a finding.", "r2SCAN": 33.8, "HSE06": 28.7, "PBEsol": 29.9, "LDA": 30.3}], "agreement": {"margin": 2.0, "all methods": {"on_each_member's_sign": {"agree": 5, "disagree": 0}, "on_each_pair's_order": {"agree": 4, "disagree": 0, "too_close_to_tell": 6}}, "HSE06 against r2SCAN": {"on_each_member's_sign": {"agree": 5, "disagree": 0}, "on_each_pair's_order": {"agree": 5, "disagree": 0, "too_close_to_tell": 5}, "mean_difference": -4.58, "mean_absolute_difference_as_percent_of_the_mean_size": 14.1, "mean_absolute_difference_in_changes_between_members_as_percent_of_their_mean_size": 10.4}, "PBEsol against r2SCAN": {"on_each_member's_sign": {"agree": 5, "disagree": 0}, "on_each_pair's_order": {"agree": 5, "disagree": 0, "too_close_to_tell": 5}, "mean_difference": -3.9, "mean_absolute_difference_as_percent_of_the_mean_size": 12.0, "mean_absolute_difference_in_changes_between_members_as_percent_of_their_mean_size": 2.5}, "LDA against r2SCAN": {"on_each_member's_sign": {"agree": 5, "disagree": 0}, "on_each_pair's_order": {"agree": 4, "disagree": 0, "too_close_to_tell": 6}, "mean_difference": -3.98, "mean_absolute_difference_as_percent_of_the_mean_size": 12.2, "mean_absolute_difference_in_changes_between_members_as_percent_of_their_mean_size": 13.9}}}]}